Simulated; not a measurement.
{"formula": "MgCoIrAl", "space_group": "F-43m", "property": "magnetic ground state among collinear orders", "method": {"name": "r²SCAN", "program": "dft", "known_error": "On metals of V to Ni other than oxides and halides in our tests, it told rightly whether a magnet has a net moment or is an antiferromagnet in 82 of 96, made strong magnets' net moments 14% too large on average, and gave moments to 13 of 22 that have no magnetic order. Its competing phases and elements may have used any of our builds. Put on one zero, their energies agreed within 0.13 meV per atom in nine of ten, but about one magnetic run in fifty ended in another state."}, "notes": ["The moments are spins alone, and a site's is that within a sphere whose radius is about 0.4 of its atom's shortest bond.", "The values with spin–orbit coupling rest on a further run, with no atom moved and the spins started along c. All the others leave it out.", "r²SCAN puts the magnetic metals Cr, Fe and Co too low in energy beside many of their compounds, so one that has been made can seem unstable, most of all where that element is among its competing phases.", "Plain r²SCAN's moments in the antiferromagnetic metals that we tested were about right where the measured ones are large, but 1 to 2 μB too high where those are about 2 μB or less. Plain r²SCAN also gives moments, small or large, to many metals that have no magnetic order."], "caution": "Some of these results are doubtful; see the notes after them.", "values": {"magnetic_order": "antiferromagnetic", "kind_of_order_is_decided_in_this_method": true, "net_moment_μB_per_formula_unit": 0.0, "site_moments_μB": {"Co": [1.28, -1.28]}, "with_spin_orbit": {"sizes_of_spin_moments_μB": {"Co": 1.26}}, "without_it_on_the_same_k_points": {"sizes_of_spin_moments_μB": {"Co": 1.27}}, "list_of_orders": [{"order": "the ground state's order (spins opposed in half of the Co–Co pairs at 4.20 Å)", "energy_meV_per_magnetic_atom": -125}, {"order": "parallel spins (0.2 μB on Co)", "energy_meV_per_magnetic_atom": 0}, {"order": "no moments", "energy_meV_per_magnetic_atom": 2.0}]}, "structure": {"cell": {"a": 5.995}, "sites": [["Mg", "4a", 0, 0, 0], ["Co", "4c", 0.25, 0.25, 0.25], ["Ir", "4d", 0.75, 0.75, 0.75], ["Al", "4b", 0.5, 0.5, 0.5]], "relaxed_in": "r²SCAN", "starting_structure": "a calculated one from the Open Quantum Materials Database"}, "ground_state": {"method": "r²SCAN", "program": "dft", "energy_above_hull_meV_per_atom": 88}, "notes_on_the_results": {"notes": ["By their coarse meshes of k-points, the list's energies can be several meV off.", "Spins are opposed in half of the Co–Co pairs at 4.24 Å and in all at 6.00 Å. The spins form alternating (111) layers, 3.5 Å apart.", "This is the lowest state found from five collinear starts. The list's distances and energies, per Co, are from rougher runs with fewer k-points, on the structure relaxed from parallel spins. With the two compared states relaxed and with the full k-points, this state lies 145 meV per Co below the state without moments."]}}